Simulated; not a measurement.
{"formula": "TiRhSb", "space_group": "F-43m", "property": "effective masses", "method": {"name": "r²SCAN without spin–orbit coupling or phonons, as the bare bands' conductivity masses, averaged over each edge's carriers at 300 K", "program": "The DFT code and BoltzTraP2 26.3.1", "known_error": "We have no test on the edges of a gap that may lie between d levels, whose masses depend strongly on the functional."}, "notes": ["The distance to the next band is the least at one k-point, among the states within 0.1 eV of the edge.", "Spin–orbit coupling on its heavy atoms can change the masses markedly.", "Spin–orbit coupling splits a degenerate valence top, and in our tests on nine cubic crystals made the holes' density-of-states mass 1.8 times lighter."], "caution": "The crystal's structure or ground state is in some doubt; see the notes after the results.", "structure": {"cell": {"a": 6.105}, "sites": [["Ti", "4a", 0, 0, 0], ["Rh", "4c", 0.25, 0.25, 0.25], ["Sb", "4b", 0.5, 0.5, 0.5]], "relaxed_in": "r²SCAN", "starting_structure": "a calculated one from the Materials Cloud three-dimensional crystals database, as copied in the data set Massive Atomic Diversity"}, "values": {"electron_mass_mₑ": 0.72, "electron_density_of_states_mass_mₑ": 1.5, "effective_density_of_conduction_states_at_300_K_per_cm3": 4.8e+19, "conduction_bottom_at": "X", "distance_to_the_next_conduction_band_eV": 0.15, "hole_mass_mₑ": 0.94, "hole_density_of_states_mass_mₑ": 3.1, "effective_density_of_valence_states_at_300_K_per_cm3": 1.3e+20, "valence_top_at": "Γ", "distance_to_the_next_valence_band_eV": 0.0}, "ground_state": {"method": "r²SCAN", "program": "dft", "energy_above_hull_meV_per_atom": 0, "magnetic_order": "none"}, "notes_on_the_results": {"notes": ["Three bands meet at the valence top.", "The remaining notes are on the crystal's structure and ground state.", "Without spin–orbit coupling, a narrow gap in r²SCAN of a compound of Sb, Te, Hg or Tl can be too wide as well as too narrow."]}, "run_times": {"this_property": ["r²SCAN single point with band energies, 7 runs (3 atoms, 7×7×7 k-mesh): from 3 s (bands at 1 k-point) to 14 s (bands at 320 k-points) on 4 vCPUs, summing to 61 s.", "BoltzTraP2, band interpolation and Boltzmann transport (3 atoms, 5 bands, 604 irreducible k-points): 41 s on 4 vCPUs (Intel Xeon).", "Together these used 6.8 vCPU-minutes."]}}